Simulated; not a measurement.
{"formula": "Fr2LiF3", "space_group": "C2/m", "property": "band gap", "method": {"name": "HSE06, without phonons or spin–orbit coupling, but for the values that name the coupling", "program": "dft"}, "notes": ["The change that spin–orbit coupling makes to the gap is from HSE06 made self-consistent with it.", "Coordinates of k are in the reciprocal axes of the conventional cell.", "The remaining notes are on the crystal's structure and ground state.", "Rough estimates, from structures that learned potentials relaxed, put some other structures of this formula higher, and DFT didn't calculate them.", "Nearly all the compounds of Fr from which the hull is built are copies of like elements' compounds, so a missing competing phase is likelier than usual."], "values": {"band_gap_eV": 7.02, "gap_type": "indirect", "valence_top_at": "zone-boundary point k = (1, 0, 0)", "conduction_bottom_at": "Γ", "least_direct_gap_eV": 7.13, "least_direct_gap_at": "Γ", "band_gap_with_spin_orbit_eV": 6.8, "least_direct_gap_with_spin_orbit_eV": 6.84}, "structure": {"cell": {"a": 12.228, "b": 6.24, "c": 8.602, "beta": 126.26}, "sites": [["Fr", "4i", 0.0779, 0, 0.3447], ["Fr", "4i", 0.3165, 0, 0.1902], ["Li", "4i", 0.3894, 0, 0.8316], ["F", "4g", 0, 0.2781, 0], ["F", "4i", 0.2167, 0, 0.777], ["F", "4i", 0.3844, 0, 0.6084]], "relaxed_in": "r²SCAN", "starting_structure": "a guess, made by putting other elements into another crystal's structure, with its cell estimated from like compounds, by learned potentials and a fit to DFT's volumes"}, "ground_state": {"method": "r²SCAN", "program": "dft", "energy_above_hull_meV_per_atom": 12, "band_gap_eV": 5.96, "band_gap_with_spin_orbit_eV": 5.83, "magnetic_order": "none"}, "notes_on_the_results": {"on_the_method": {"known_error": "In our tests on 19 halides to which it gave over 6 eV, HSE06 was 2 eV narrower than the measured gap on average."}}, "run_times": {"this_property": ["HSE06 single point with band energies, 2 runs (12 atoms): 10 s (18 k-points, bands at 1 k-point) and 18 s (3×3×3 k-mesh, bands at 6 k-points) on 16 vCPUs (Intel Xeon).", "HSE06+SOC single point with band energies (12 atoms, 18 k-points, bands at 1 k-point): 8.6 min on 32 vCPUs (Intel Xeon).", "Together these used 4.7 vCPU-hours."]}}